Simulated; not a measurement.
{"material": "amorphous SiO₂/largely crystalline HfO₂ with an oxide layer of 75% Dy and 25% Tl", "family": "dipole layers between amorphous silica and largely crystalline hafnia", "design": {"dopant": "Tl", "codopant": "Dy", "share": 75}, "added_cations_1e14_per_cm2": {"Dy": 5.44, "Tl": 1.81}, "method": "Learned potentials made this structure. NEP89 quenched the two films, and PET-MAD relaxed them, and then, with every mass set to 25 u, melted the middle of the stack at 5000 K, held it at 3200 K for 4.5 ps, cooled it to 1400 K in 9 ps and then to 100 K, and relaxed it. r²SCAN in our DFT code at 500 eV (PAW, Γ point, dipole correction) then relaxed it for up to 12 steps, towards 0.12 eV/Å. Atoms tagged 0 stayed where the potentials put them, and those tagged 2 moved as one body. The undoped stacks' and crystalline oxides' values were calculated beforehand in our DFT code, with the same PAW files. A threshold shift is the vacuum step of a blank, which is the same stack with a layer of HfO₂, less this stack's. The learned potential is poor for open 4f shells, so it melted Y in place of Dy, and only the DFT relaxation tells the two apart. There Dy is trivalent, with its 4f electrons held in the core, so their levels are left out of the gap.", "check_against_measurements": "This method missed its check: for six elements, differences between mean shifts were 0.32 V off, where 0.25 was allowed and predicting no change gives 0.44. That supports a large change's direction, and not its size. The other quantities are unchecked. Measured with Dy alone, in other stacks: about −0.25 V from a 1 nm cap, of which an unknown share reached the interface (Van Elshocht et al., Journal of Vacuum Science and Technology B 27, 209, 2009). No measured shift was compared for Tl.", "limits": "There is no silicon channel, gate metal or fixed charge, and the layer was put at the interface by hand. The potentials have no explicit long-range electrostatics. PET-MAD's energies favour large dipoles more than r²SCAN's do, so it probably exaggerates differences between layers. The slab's free faces can set its gap. The melt's height is fixed by an assumed volume for each oxide, which the added thickness mostly repeats.", "note": "This is one small glass. Its step scatters from glass to glass by 0.6 to 1.2 V, depending on the layer, so only the mean of many is a prediction. A state's shares are as our DFT code divides it among the atoms, and another division would give other shares.", "caution": "Some of these results are doubtful; see the notes after them.", "zero_of_the_shifts": "The blank only adds HfO₂ to HfO₂, which should shift nothing, yet its vacuum step lies 0.26 ± 0.05 V from that of the stack with no layer, for an unknown cause. So the zero of these shifts is unsure by about that much, and those from the blank were mostly more negative than the measured ones.", "threshold_shift_of_all_cells_V": {"mean": -0.504, "standard_error": 0.078, "cells": 124, "mean_from_the_stack_with_no_layer": -0.222}, "r2SCAN": {"vacuum_step_hafnia_less_silica_eV": -0.669, "slab_gap_eV": 3.904, "highest_filled_state_shares": {"Si": 0.0, "O": 0.75, "Hf": 0.02, "Tl": 0.2, "Dy": 0.03}, "lowest_empty_state_shares": {"Si": 0.0, "O": 0.4, "Hf": 0.59, "Tl": 0.0, "Dy": 0.01}, "threshold_shift_V": -0.736, "largest_force_left_eV_per_angstrom": 0.175, "dopants": {"Dy": {"effective_coordination_number": 4.93, "oxygen_bond_angstrom": 2.244, "share_of_its_oxygens_on_Si": 0.27, "share_of_its_oxygens_on_Hf": 0.64}, "Tl": {"effective_coordination_number": 3.04, "oxygen_bond_angstrom": 2.675, "share_of_its_oxygens_on_Si": 0.0, "share_of_its_oxygens_on_Hf": 0.86}}, "Si_O_Si_bridges": 44, "oxygens_on_one_Si": 7, "O_O_bonds": 0}, "structure_from_the_learned_potentials": {"cell_angstrom": [10.5, 10.5, 29.0], "elements": "Si O Si O O Si Si O Si O O O O Si O Si O O O O Si O Si O O Si Si Si O O O O Si O O Si O O O Si O O O Si O Si O O O O O O O Si Si O O O O O O O Si Si Si O Si O O Si O O O Hf O O O Hf Hf O Hf O O O O O O O O O O Hf O O O Hf O O O Hf O O O O O Hf O O O Hf O Hf O Hf Hf O Hf O O O O O Hf Hf O Hf Hf O O O Hf O Hf Hf O O Hf O O O Hf O Hf Hf Tl O Dy Dy O O Dy O Dy O Dy Dy O O O O O Tl", "tags": "000011000110111111111010000111101010110101001101010011001110000000001100122111212212122122211111112122112221221221221211122211112212211221222111111111111111111111", "positions_angstrom": [[4.75, 7.036, 8.637], [2.42, 5.132, 5.891], [0.911, 1.338, 6.156], [9.968, 1.146, 5.387], [6.889, 0.148, 12.435], [7.52, 5.841, 9.276], [4.015, 5.354, 6.268], [6.361, 6.863, 8.847], [9.177, 10.267, 5.82], [0.436, 6.268, 9.2], [4.968, 1.736, 11.511], [8.077, 5.046, 7.989], [9.432, 6.591, 14.211], [3.805, 1.486, 10.391], [7.014, 4.773, 10.367], [0.312, 6.965, 13.581], [0.854, 2.588, 10.292], [8.663, 8.801, 11.881], [4.392, 0.818, 9.059], [2.397, 8.395, 9.249], [1.963, 3.586, 9.624], [4.184, 5.686, 7.877], [3.346, 8.506, 10.591], [8.884, 2.545, 8.101], [4.571, 6.675, 5.48], [6.017, 2.934, 6.243], [1.333, 4.062, 6.484], [6.588, 1.4, 11.48], [2.26, 8.495, 11.798], [6.612, 0.212, 15.662], [4.526, 9.498, 10.962], [9.097, 10.41, 7.46], [0.254, 5.499, 10.665], [2.568, 8.235, 5.499], [0.462, 8.631, 13.648], [8.727, 3.839, 7.128], [2.412, 0.648, 10.598], [6.886, 1.046, 9.873], [7.56, 3.459, 6.039], [9.471, 7.923, 10.887], [10.188, 4.301, 6.491], [7.579, 2.659, 11.805], [1.618, 2.688, 5.65], [0.97, 7.788, 8.852], [9.51, 4.518, 11.011], [0.805, 1.019, 10.715], [4.386, 8.223, 7.576], [0.569, 0.229, 12.123], [6.209, 0.022, 7.495], [9.959, 0.651, 9.852], [0.701, 8.116, 7.317], [10.209, 9.089, 5.299], [1.715, 4.835, 10.669], [1.568, 9.584, 12.796], [6.171, 10.5, 5.865], [0.667, 1.459, 7.755], [8.468, 6.916, 10.085], [3.407, 3.011, 9.966], [4.256, 7.15, 10.194], [5.818, 1.536, 5.404], [7.659, 10.104, 5.289], [1.819, 3.884, 8.006], [4.148, 8.184, 5.954], [5.887, 1.155, 8.605], [1.2, 8.951, 6.013], [4.926, 4.071, 5.851], [9.696, 1.158, 8.345], [5.078, 9.391, 5.364], [10.45, 8.625, 9.832], [7.941, 4.236, 11.612], [1.77, 10.483, 6.025], [5.759, 2.565, 7.814], [1.423, 6.028, 18.075], [4.158, 2.546, 23.286], [0.158, 9.549, 21.698], [6.666, 4.357, 20.03], [7.644, 5.018, 12.951], [5.384, 9.399, 19.621], [6.824, 7.796, 22.183], [1.2, 9.595, 17.987], [4.16, 6.044, 23.285], [3.015, 0.796, 23.708], [1.364, 0.796, 20.035], [5.457, 7.794, 23.656], [6.616, 7.93, 13.537], [0.16, 6.048, 21.698], [5.408, 9.548, 21.7], [6.672, 2.718, 17.918], [0.205, 4.296, 23.653], [7.934, 2.546, 21.895], [7.936, 6.046, 21.893], [2.719, 4.286, 18.245], [6.652, 7.776, 20.009], [5.389, 5.734, 14.906], [7.72, 7.819, 15.908], [5.233, 6.055, 19.529], [3.855, 6.188, 17.911], [1.356, 4.29, 20.033], [8.264, 4.296, 23.706], [0.08, 5.907, 19.577], [5.405, 2.547, 21.699], [3.016, 7.797, 23.707], [9.251, 2.771, 17.633], [8.931, 9.137, 18.438], [0.155, 2.545, 21.695], [9.409, 2.545, 23.282], [3.013, 4.296, 23.711], [1.062, 7.823, 19.971], [5.455, 4.295, 23.655], [9.412, 9.545, 23.286], [9.321, 0.908, 19.476], [9.409, 6.045, 23.283], [0.208, 0.797, 23.655], [7.94, 4.376, 18.043], [1.573, 4.296, 22.182], [2.686, 9.547, 21.896], [2.472, 0.943, 18.238], [5.408, 6.045, 21.698], [6.202, 9.219, 17.805], [2.969, 8.22, 16.359], [9.311, 4.269, 19.699], [8.266, 0.798, 23.71], [4.16, 9.546, 23.285], [6.823, 0.796, 22.184], [9.095, 6.324, 18.322], [10.433, 9.719, 19.576], [7.656, 7.696, 17.856], [4.028, 7.768, 19.851], [2.683, 2.547, 21.897], [2.687, 6.045, 21.896], [5.523, 2.684, 19.554], [5.456, 0.798, 23.657], [1.572, 0.795, 22.181], [2.614, 7.806, 18.374], [3.79, 9.862, 18.471], [7.935, 9.546, 21.902], [1.574, 7.796, 22.182], [1.349, 2.651, 18.036], [8.266, 7.793, 23.709], [0.207, 7.797, 23.654], [6.822, 4.296, 22.182], [3.925, 2.244, 18.45], [7.329, 6.171, 14.629], [10.39, 2.608, 19.449], [5.326, 3.174, 15.414], [0.032, 6.792, 11.751], [6.431, 8.608, 11.604], [4.654, 9.897, 16.242], [1.648, 6.26, 14.036], [2.479, 10.152, 13.946], [7.961, 9.586, 14.395], [6.235, 0.764, 19.994], [8.146, 0.786, 17.394], [2.783, 0.626, 16.328], [1.146, 9.784, 15.712], [3.392, 6.108, 15.505], [6.508, 5.978, 17.993], [4.16, 4.346, 19.696], [9.532, 0.015, 15.76], [7.986, 4.796, 16.055], [3.05, 4.173, 16.319], [10.225, 3.657, 15.389]]}, "structure_after_r2SCAN": {"cell_angstrom": [10.5, 10.5, 29.0], "elements": "Si O Si O O Si Si O Si O O O O Si O Si O O O O Si O Si O O Si Si Si O O O O Si O O Si O O O Si O O O Si O Si O O O O O O O Si Si O O O O O O O Si Si Si O Si O O Si O O O Hf O O O Hf Hf O Hf O O O O O O O O O O Hf O O O Hf O O O Hf O O O O O Hf O O O Hf O Hf O Hf Hf O Hf O O O O O Hf Hf O Hf Hf O O O Hf O Hf Hf O O Hf O O O Hf O Hf Hf Tl O Dy Dy O O Dy O Dy O Dy Dy O O O O O Tl", "tags": "000011000110111111111010000111101010110101001101010011001110000000001100122111212212122122211111112122112221221221221211122211112212211221222111111111111111111111", "positions_angstrom": [[4.75, 7.036, 8.637], [2.42, 5.132, 5.891], [0.911, 1.338, 6.156], [9.968, 1.146, 5.387], [6.705, 0.204, 12.399], [7.518, 5.842, 9.259], [4.015, 5.354, 6.268], [6.361, 6.863, 8.847], [9.177, 10.267, 5.82], [0.421, 6.285, 9.221], [4.897, 1.816, 11.439], [8.077, 5.046, 7.989], [9.014, 7.038, 14.178], [3.748, 1.502, 10.314], [6.984, 4.794, 10.347], [-0.054, 7.113, 13.54], [0.8, 2.635, 10.324], [8.545, 8.952, 11.634], [4.369, 0.864, 8.987], [2.41, 8.366, 9.21], [1.907, 3.629, 9.645], [4.184, 5.686, 7.877], [3.325, 8.552, 10.556], [8.884, 2.545, 8.101], [4.571, 6.675, 5.48], [6.017, 2.934, 6.243], [1.333, 4.062, 6.484], [6.501, 1.472, 11.457], [2.23, 8.504, 11.748], [5.625, 0.41, 15.632], [4.442, 9.627, 10.856], [9.097, 10.41, 7.46], [0.187, 5.548, 10.704], [2.568, 8.235, 5.499], [0.382, 8.733, 13.54], [8.727, 3.839, 7.128], [2.35, 0.661, 10.437], [6.861, 1.041, 9.883], [7.56, 3.459, 6.039], [9.405, 8.005, 10.774], [10.188, 4.301, 6.491], [7.507, 2.702, 11.81], [1.618, 2.688, 5.65], [0.97, 7.788, 8.852], [9.453, 4.555, 11.068], [0.786, 1.061, 10.724], [4.386, 8.223, 7.576], [0.695, 0.333, 12.184], [6.209, 0.022, 7.495], [9.944, 0.674, 9.867], [0.701, 8.116, 7.317], [10.209, 9.089, 5.299], [1.65, 4.872, 10.706], [1.622, 9.588, 12.807], [6.171, 10.5, 5.865], [0.667, 1.459, 7.755], [8.494, 6.92, 9.976], [3.349, 3.041, 9.947], [4.301, 7.225, 10.198], [5.818, 1.536, 5.404], [7.659, 10.104, 5.289], [1.819, 3.884, 8.006], [4.148, 8.184, 5.954], [5.887, 1.155, 8.605], [1.2, 8.951, 6.013], [4.926, 4.071, 5.851], [9.696, 1.158, 8.345], [5.078, 9.391, 5.364], [10.464, 8.671, 9.782], [7.87, 4.283, 11.624], [1.77, 10.483, 6.025], [5.759, 2.565, 7.814], [0.459, 6.199, 17.847], [3.152, 2.746, 23.042], [-0.848, 9.749, 21.454], [5.673, 4.553, 19.805], [7.514, 5.082, 12.936], [4.339, 9.576, 19.348], [5.818, 7.996, 21.94], [0.121, 9.75, 17.761], [3.155, 6.244, 23.041], [2.009, 0.996, 23.464], [0.345, 0.999, 19.772], [4.451, 7.994, 23.412], [6.277, 7.982, 13.212], [-0.846, 6.248, 21.454], [4.402, 9.748, 21.456], [5.693, 2.973, 17.673], [-0.801, 4.496, 23.409], [6.928, 2.746, 21.651], [6.93, 6.246, 21.649], [1.779, 4.488, 17.984], [5.643, 7.968, 19.779], [4.858, 5.902, 14.656], [6.926, 7.969, 15.745], [4.262, 6.254, 19.301], [2.899, 6.417, 17.712], [0.384, 4.476, 19.814], [7.258, 4.496, 23.462], [-0.868, 6.112, 19.358], [4.4, 2.747, 21.455], [2.01, 7.997, 23.463], [8.279, 2.936, 17.471], [7.779, 9.432, 18.29], [-0.851, 2.745, 21.451], [8.404, 2.745, 23.038], [2.008, 4.496, 23.467], [0.06, 8.029, 19.741], [4.45, 4.495, 23.411], [8.406, 9.745, 23.042], [8.329, 1.137, 19.337], [8.403, 6.245, 23.039], [-0.798, 0.997, 23.411], [7.014, 4.601, 17.871], [0.567, 4.496, 21.938], [1.68, 9.747, 21.652], [1.415, 1.155, 17.982], [4.402, 6.245, 21.454], [4.964, 9.116, 17.506], [1.97, 8.396, 16.179], [8.348, 4.477, 19.492], [7.26, 0.998, 23.466], [3.154, 9.746, 23.041], [5.817, 0.996, 21.94], [8.089, 6.594, 18.238], [9.38, 9.92, 19.359], [6.633, 7.892, 17.673], [3.014, 7.968, 19.651], [1.677, 2.747, 21.653], [1.681, 6.245, 21.652], [4.526, 2.874, 19.296], [4.45, 0.998, 23.413], [0.567, 0.995, 21.937], [1.622, 8.008, 18.159], [2.71, 10.093, 18.263], [6.929, 9.746, 21.658], [0.569, 7.996, 21.938], [0.372, 2.912, 17.773], [7.26, 7.993, 23.466], [-0.799, 7.997, 23.41], [5.816, 4.496, 21.938], [2.926, 2.377, 18.221], [6.803, 6.34, 14.438], [9.432, 2.822, 19.241], [4.54, 3.344, 15.081], [-0.138, 6.882, 11.728], [6.384, 8.709, 11.328], [3.532, 10.145, 15.942], [1.168, 6.219, 13.967], [2.659, 10.009, 13.916], [7.012, 9.795, 14.452], [5.255, 0.938, 19.662], [7.105, 1.059, 17.34], [1.567, 0.825, 16.044], [0.088, 9.876, 15.563], [2.859, 6.317, 15.399], [5.536, 6.13, 17.748], [3.184, 4.531, 19.435], [8.58, 0.207, 15.666], [7.358, 5.038, 15.929], [2.389, 4.366, 16.129], [9.413, 3.701, 15.257]]}, "notes_on_the_results": {"known_limit": "Where our DFT code holds a lanthanide's 4f shell in the core, it uses pslibrary's PAW files with an added f projector. That projector was set by agreement with VASP, so a repeat in VASP isn't wholly independent. "}, "run_times": ["melt and quench of 2 cells with the learned potential PET-MAD, 64 runs (162 atoms): 2,609 to 7,715 s each on 4 vCPUs (AMD EPYC, Intel Xeon).", "r²SCAN relaxation in our DFT code, 124 runs (162 atoms): 99 to 851 s each on 16 vCPUs (AMD EPYC, Intel Xeon).", "HSE06 single point in our DFT code, 4 runs (162 atoms): 441 to 795 s each on 16 vCPUs (AMD EPYC, Intel Xeon)."]}